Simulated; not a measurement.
{"formula": "Mg2ScNbO6", "space_group": "R3", "property": "Seebeck coefficient against doping and temperature", "of": {"carriers": "holes"}, "method": {"name": "Boltzmann equation at a constant relaxation time, on HSE06's bands with spin–orbit coupling, as our own script fitted them to its levels and r²SCAN's", "program": "The DFT code and BoltzTraP2 26.3.1", "known_error": "In our only tests with gaps over 1 eV in r²SCAN, on three oxides and TiCoSb, whose gaps reach 2.2 eV, it fell short of all 14 measured coefficients, typically by a third."}, "notes": ["BoltzTraP2 interpolated the bands from 284 k-points that symmetry leaves distinct, and misses further points near the edges by about 2 meV.", "Each mass is that of one parabolic band with as many holes and the same conductivity or Seebeck coefficient.", "The values without an axis are for grains of all orientations side by side.", "While one sign of carrier conducts, the coefficient depends on how the relaxation time changes with energy, and not on its length. The second set of values has scattering in proportion to the density of states, which in doped crystals missed measurements by more, nearly always falling short, and sometimes had the wrong sign.", "Doping only moves the Fermi level in the static crystal's bands, which is crude at 10²¹ per cm³. Phonon drag and polarons are left out, and whether the crystal can be so doped or so heated isn't calculated.", "The remaining notes are on the crystal's structure and ground state.", "In a wide-gap oxide of Ti, V, Nb, Ta, Mo or W, the gap in r²SCAN is typically 0 to 15% below the measured edge of absorption, by our tests."], "caution": "Some of these results are doubtful; see the notes after them.", "structure": {"cell": {"a": 5.201, "c": 14.048}, "sites": [["Mg", "3a", 0, 0, 0], ["Mg", "3a", 0, 0, 0.4969], ["Sc", "3a", 0, 0, 0.7118], ["Nb", "3a", 0, 0, 0.2074], ["O", "9b", 0.0324, 0.3447, 0.2696], ["O", "9b", 0.0401, 0.6702, 0.7735]], "relaxed_in": "r²SCAN", "starting_structure": "a calculated one from the Alexandria database"}, "values": {"net_doping_per_cm3": [1e+18, 1e+19, 1e+20, 1e+21], "seebeck_coefficient_microvolt_per_K": {"300 K": [652, 455, 268, 133], "600 K": [790, 592, 395, 212], "900 K": [850, 652, 454, 260]}, "seebeck_coefficient_with_scattering_by_density_of_states_microvolt_per_K": {"300 K": [548, 352, 167, 25], "600 K": [679, 481, 285, 105], "900 K": [755, 557, 359, 168]}, "seebeck_coefficient_by_axis_microvolt_per_K": {"a": {"300 K": [651, 454, 266, 130], "600 K": [785, 586, 390, 206], "900 K": [843, 645, 447, 253]}, "c": {"300 K": [656, 459, 271, 141], "600 K": [802, 603, 407, 225], "900 K": [863, 664, 467, 273]}}, "conductivity_over_relaxation_time_1e18_per_ohm_m_s": {"300 K": [0.012, 0.12, 1.2, 9.3], "600 K": [0.0071, 0.071, 0.7, 6.2], "900 K": [0.0046, 0.046, 0.46, 4.3]}, "conductivity_over_relaxation_time_by_axis_1e18_per_ohm_m_s": {"a": {"300 K": [0.013, 0.13, 1.2, 9.8], "600 K": [0.0074, 0.074, 0.72, 6.3], "900 K": [0.0047, 0.047, 0.46, 4.3]}, "c": {"300 K": [0.011, 0.11, 1.0, 8.3], "600 K": [0.0067, 0.066, 0.66, 5.9], "900 K": [0.0046, 0.046, 0.46, 4.3]}}, "fermi_level_below_the_valence_band_top_eV": {"300 K": [-0.12, -0.06, 0.0, 0.09], "600 K": [-0.34, -0.22, -0.1, 0.03], "900 K": [-0.59, -0.41, -0.23, -0.04]}, "conductivity_mass_in_electron_masses": {"300 K": [2.3, 2.3, 2.4, 3.0], "600 K": [4.0, 4.0, 4.0, 4.6], "900 K": [6.1, 6.1, 6.1, 6.6]}, "seebeck_mass_in_electron_masses": {"300 K": [3.4, 3.4, 3.6, 5.2], "600 K": [5.0, 5.0, 5.0, 5.3], "900 K": [5.3, 5.3, 5.3, 5.3]}, "highest_power_factor_over_relaxation_time_1e10_W_per_m_K2_s": {"300 K": 16, "600 K": 28, "900 K": 29}, "doping_at_that_power_factor_per_cm3": {"300 K": 1e+21, "600 K": 1e+21, "900 K": 1e+21}, "seebeck_coefficient_at_that_power_factor_microvolt_per_K": {"300 K": 133, "600 K": 212, "900 K": 260}, "gap_of_these_bands_eV": 5.35}, "ground_state": {"method": "r²SCAN", "program": "dft", "energy_above_hull_meV_per_atom": 21, "magnetic_order": "none"}, "notes_on_the_results": {"notes": ["The bands are r²SCAN's, corrected by a fit to HSE06's own levels at 47 k-points. Near the edges the fit misses a point that is left out of it by about 2 meV, on average.", "The bands have a gap of 5.35 eV, against a gap of 4.24 eV in r²SCAN with spin–orbit coupling.", "Within 0.3 eV of their top, the valence bands have maxima at a point near k = (0, 0, 0.61) (2 valleys, in one spin–orbit branch), at a point near k = (0, 0, 0.57) (2 valleys, in one spin–orbit branch, 0.03 eV lower), at Γ (one valley, 0.12 eV lower), at a point near k = (0.33, 0.2, 0.38) (6 valleys, 0.12 eV lower) and further off at other points. Here k is in the reciprocal axes of the conventional cell. Valleys with a barrier of under 15 meV between them count as one. Where the coupling parts the spins, a valley that is named for a point may lie beside it.", "The highest power factor is sought among the dopings of 10¹⁷ to 10²¹ per cm³ that give the coefficient the carriers' own sign, and leave the Fermi level within 0.5 eV of the gap. At 300, 600 and 900 K it is still rising at one of those limits."]}, "run_times": {"this_property": ["r²SCAN+SOC single point with band energies, 5 runs (10 atoms, 98 k-points): from 8 s (bands at 10 k-points) to 26 s (bands at 127 k-points) on 16 vCPUs (Intel Xeon), summing to 82 s.", "Gaussian-process model of a hybrid's correction to the bands, 3 runs: 2 to 4 s each on 4 vCPUs (Intel Xeon), summing to 9 s.", "HSE06+SOC single point with band energies, 2 runs (10 atoms, 50 k-points, light settings): 1.8 min (bands at 16 k-points) and 2.5 min (bands at 21 k-points) on 16 vCPUs (Intel Xeon).", "BoltzTraP2, band interpolation and Boltzmann transport (10 atoms, 22 bands, 284 irreducible k-points): 16 s on 4 vCPUs (Intel Xeon).", "BoltzTraP2, band interpolation and search for valleys (10 atoms, 22 bands, 284 irreducible k-points): 3 s on 4 vCPUs (Intel Xeon).", "Together these used 92 vCPU-minutes."]}}